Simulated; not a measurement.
{"formula": "CeBi2O4Br", "space_group": "P4/mmm", "property": "magnetic ground state among collinear orders", "method": {"name": "r²SCAN+U (U = 1 eV on Ce)", "program": "dft", "known_error": "On oxides and halides of Ce and uranium we have tested it on only two measured magnets, which are too few to give its error."}, "notes": ["The moments are spins alone, and a site's is that within a sphere whose radius is about 0.4 of its atom's shortest bond.", "The values with spin–orbit coupling rest on a further run, with no atom moved and the spins started along c. All the others leave it out. A small change in Ce's spin doesn't show that the coupling matters little."], "caution": "Some of these results are doubtful; see the notes after them.", "values": {"magnetic_order": "antiferromagnetic", "kind_of_order_is_decided_in_this_method": false, "net_moment_μB_per_formula_unit": 0.0, "site_moments_μB": {"Ce": [0.83, -0.83]}, "with_spin_orbit": {"sizes_of_spin_moments_μB": {"Ce": 0.78}}, "without_it_on_the_same_k_points": {"sizes_of_spin_moments_μB": {"Ce": 0.83}}, "list_of_orders": [{"order": "the ground state's order (spins opposed in all of the Ce–Ce pairs at 3.96 Å, none at 3.99 Å and none at 9.23 Å)", "energy_meV_per_magnetic_atom": -0.4}, {"order": "spins opposed in all of the Ce–Ce pairs at 3.96 Å, none at 3.99 Å and half at 9.23 Å", "energy_meV_per_magnetic_atom": -0.4}, {"order": "spins opposed in all of the Ce–Ce pairs at 3.96 Å, none at 3.99 Å and all at 9.23 Å", "energy_meV_per_magnetic_atom": -0.3}, {"order": "spins opposed in half of the Ce–Ce pairs at 3.96 Å, none at 3.99 Å and none at 9.23 Å", "energy_meV_per_magnetic_atom": -0.2}, {"order": "parallel spins", "energy_meV_per_magnetic_atom": 0}]}, "structure": {"cell": {"a": 3.972, "c": 9.228}, "sites": [["Ce", "1a", 0, 0, 0], ["Bi", "2h", 0.5, 0.5, 0.2745], ["O", "4i", 0, 0.5, 0.1586], ["Br", "1b", 0, 0, 0.5]], "relaxed_in": "r²SCAN+U (U = 1 eV on Ce)", "starting_structure": "a calculated one from the Alexandria database"}, "ground_state": {"method": "r²SCAN+U", "program": "dft", "energy_above_hull_meV_per_atom": 0}, "notes_on_the_results": {"notes": ["By their coarse meshes of k-points, the list's energies can be several meV off.", "The magnetic order is undecided, since the lowest states are too close to rank with confidence. One of them has a net moment of 0.9 μB per formula unit, and the values are for another. Spins are opposed in half of the Ce–Ce pairs at 3.97 Å and in all at 5.62 Å. The spins form alternating (100) layers, 4.0 Å apart.", "This is the lowest state found from 12 collinear starts. The list's distances and energies, per Ce, are from rougher runs with fewer k-points, on the structure relaxed from parallel spins. With the full k-points, and relaxed only where that promised a gain, this state lies 0.4 meV per Ce below parallel spins. Relaxing this order promised next to no gain, so its structure is the one to which the parallel start relaxed. The list leaves out further states, from 0.0 up.", "An order of the f orbitals strains the crystal by up to 0.4%, which is averaged out in the structure that is given.", "The electrons with a U may settle in several states, and this is the lowest that a search found in this cell. The orbitals with a U have less symmetry than the starting structure, and the atoms were free to follow. The moment on Ce is the spin alone, without the orbital moment, which opposes the spin and is usually larger. A run that starts from free atoms' orbitals, with high parallel spins, ends instead in another metallic state. That lies 33 meV per atom above the lowest state that a search of the orbitals finds, with both on a starting guess that a learned potential had relaxed and DFT hadn't.", "The crystal comes out as a metal with its U, which suits insulators: a U favours moments, and an order of charges or orbitals that would open a gap can be missed."]}}